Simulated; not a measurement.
{"formula": "Na2Ti2As2O", "space_group": "I4/mmm", "property": "sound speeds, the Debye temperature, and rough estimates of the thermal conductivity", "method": {"name": "Christoffel's equation for sound, starting from the crystal as relaxed in vdW-DF2", "program": "VASP 6.6.1", "in_general": "The elastic constants, from strained cells in the ground state's own method, give the speeds and the Debye temperature. Cahill's model gives the conductivity of a glass, and Slack's formula a rough one for the crystal, with no scattering calculated and the anharmonicity guessed from Poisson's ratio. In our test on 51 measured crystals, with r²SCAN's elastic constants, Slack's was typically off by a factor of 2.6, either way. The ground state's own program gives the stresses. Our own scripts fit the elastic constants to them, and apply the published formulas.", "caveats": ["The ground state's runs didn't search the filling of the open d or f shell, so a state of lower energy, perhaps with a gap, may have been missed."]}, "values": {"longitudinal_sound_speed_of_a_polycrystal_in_km/s": null, "shear_sound_speed_of_a_polycrystal_in_km/s": null, "Debye_mean_of_the_sound_speeds_in_km/s": null, "highest_sound_speed_in_any_direction_in_km/s": null, "lowest_sound_speed_in_any_direction_in_km/s": null, "acoustic_impedance_of_a_polycrystal_in_MRayl": null, "Debye_temperature_from_the_elastic_constants_in_K": null, "least_lattice_thermal_conductivity_at_300_K_by_Cahill's_model_in_W/(m_K)": null, "lattice_thermal_conductivity_at_300_K_by_Slack's_formula_in_W/(m_K)": null}, "structure": {"cell": {"a": 4.153, "c": 15.477}, "sites": [["Na", "4e", 0, 0, 0.1816], ["Ti", "4c", 0, 0.5, 0], ["As", "4e", 0, 0, 0.3799], ["O", "2a", 0, 0, 0]], "relaxed_in": "vdW-DF2", "starting_structure": "a calculated one from the Materials Project"}, "notes_on_the_results": {"notes": ["Sound, from the elastic constants by VASP's vdW-DF2: not settled. A strained cell lies 1.1 meV per atom lower than it would if its stress were linear in the strain, so the stresses give no reliable elastic constants. That can happen where a strain lets an open shell's orbitals or spins settle into another state, or where the crystal is near an instability."]}, "run_times": {"this_calculation": ["The learned potential PET-OMat, finite-difference Hessian to precondition DFT's relaxation, 9 runs (28 atoms): 15 to 20 s each on 4 vCPUs (AMD EPYC), summing to 2.7 min.", "VASP, vdW-DF2 relaxation in a fixed cell for the elastic constants, 9 runs (28 atoms, 6×6×6 k-mesh, spin-polarised): from 79 min (4 steps) to 8.1 h (7 steps) on 32 vCPUs, summing to 33 h.", "VASP, vdW-DF2 single point for the elastic constants (28 atoms, 6×6×6 k-mesh, spin-polarised): 42 min on 32 vCPUs (AMD EPYC).", "Together these used 1089 vCPU-hours."]}}